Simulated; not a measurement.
{"formula": "Zn3In2S6", "space_group": "P3m1", "property": "spin–orbit splittings at the band edges", "method": {"name": "r²SCAN with spin–orbit coupling", "program": "dft", "known_error": "In our tests on 11 semiconductors with no atom heavier than tellurium, r²SCAN's split-off energies were typically 5% under the measured ones (in Carrier and Wei, arXiv:cond-mat/0403409), while its gaps are usually too narrow, and its spin splittings have had only one test against measurement (Sakano et al., arXiv:1205.3005)."}, "notes": ["The bands, and so the gap, were made self-consistent with spin–orbit coupling, with no atom moved."], "caution": "Some of these results are doubtful; see the notes after them.", "values": {"r²SCAN_gap_without_the_coupling_eV": 0.33, "r²SCAN_gap_with_the_coupling_eV": 0.31, "valence_top_at": "Γ", "conduction_bottom_at": "Γ", "valence_spin_splitting_meV": 0, "valence_spin_splitting_coefficient_α_eV_Å": "under 0.05", "conduction_spin_splitting_meV": 0, "conduction_spin_splitting_coefficient_α_eV_Å": 0.1}, "measured": ["Measured: band gap 2.74 eV (powder, diffuse reflectance).", "Measured: optical gap 2.74 eV (extrapolated as for an indirect gap, at room temperature, by diffuse reflectance, on a powder)."], "structure": {"cell": {"a": 3.859, "c": 18.157}, "sites": [["Zn", "1a", 0, 0, 0], ["Zn", "1a", 0, 0, 0.4222], ["Zn", "1b", "1/3", "2/3", 0.5892], ["In", "1b", "1/3", "2/3", 0.1845], ["In", "1c", "2/3", "1/3", 0.7957], ["S", "1a", 0, 0, 0.2401], ["S", "1a", 0, 0, 0.556], ["S", "1a", 0, 0, 0.8764], ["S", "1b", "1/3", "2/3", 0.046], ["S", "1b", "1/3", "2/3", 0.3848], ["S", "1b", "1/3", "2/3", 0.7232]], "relaxed_in": "r²SCAN+rVV10", "starting_structure": "a calculated one from the Materials Project"}, "ground_state": {"method": "r²SCAN+rVV10", "program": "dft", "energy_above_hull_meV_per_atom": 78, "magnetic_order": "none"}, "notes_on_the_results": {"notes": ["r²SCAN's gap with the coupling, 0.31 eV, is well under HSE06's with spin–orbit coupling, 0.75, which can make the spin splittings many times too large.", "Without the coupling, neither edge is a threefold level that lies clear of the other bands, so no split-off energy is given.", "Spins at the valence edge: the band's two branches lie within 1 meV of each other. Near A they have no splitting that is linear in k, or one with a coefficient under 0.05 eV Å.", "Spins at the conduction edge: the band's two branches lie within 1 meV of each other. Near Γ they part by 2αk, with a linear coefficient α of 0.10 eV Å across [0 0 1] and next to nothing along it. The spins circle round the point at right angles to k, in Rashba's pattern. Their component along any one axis makes up at most 50% of their squared length, with each direction of k weighted by its splitting squared.", "The remaining notes are on the crystal's structure and ground state.", "In r²SCAN+rVV10, a gap as narrow as this crystal's is often half the real one, or less."]}, "run_times": {"this_property": ["r²SCAN single point, 2 runs (11 atoms): 3 s (36 k-points) and 7 s (200 k-points) on 4 vCPUs (AMD EPYC).", "r²SCAN single point with band energies (11 atoms, 144 k-points, bands at 79 k-points): 20 s on 16 vCPUs (Intel Xeon).", "r²SCAN single point with band energies (11 atoms, 144 k-points, bands at 12 k-points): 9 s on 4 vCPUs (AMD EPYC).", "r²SCAN+SOC single point with band energies (11 atoms, 98 k-points, with a search for the band edges): 1.7 min on 16 vCPUs (AMD EPYC).", "Together these used 34 vCPU-minutes."]}}